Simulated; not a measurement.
{"formula": "SnO", "space_group": "Pmn2_1", "property": "band gap's change with temperature", "method": {"name": "the non-adiabatic theory of Allen, Heine and Cardona, with r²SCAN's electrons and harmonic phonons from displaced atoms in a supercell", "program": "VASP 6.6.1, with our DFT code for the Born charges and the electronic permittivity; UPET 0.3.1 for the learned potentials; phonopy 4.13.0 to test the phonons; and our own scripts for the force constants, the longest polar waves and Fröhlich's estimate", "known_error": "In our tests on tetrahedral group IV, III–V and II–VI semiconductors, 12 slopes near 300 K were typically 12% off measurement, mostly too gentle, and 15 zero-point shifts 40% off (most against the values in Miglio et al., arXiv:2011.12765), mostly too large in size, but other crystals may err far more: in LiH the method missed nearly all of the gap's measured fall from 0 to 300 K."}, "notes": ["Each shift, and each change of the cell, is from the static crystal, whose atoms are at rest. A band edge's shift is positive upward in energy. The edges' wave vectors are the ground state's, and a real or warm crystal may order its valleys otherwise. Excitons, spin–orbit coupling and the phonons' anharmonicity are left out.", "Any expansion would have been doubtful here, as the learned potential that gives it has no dispersion, which layers, chains and molecules need.", "The phonons were calculated in one supercell, of 120 atoms and with one wave vector for its electrons, and interpolated to a mesh of 30×16×24, with a correction for longer polar waves.", "A broadening of the levels by 20 meV leaves the polar phonons' part of the slope unsure by about 20%, and usually too steep.", "The interpolation has the atoms' dipoles but not their quadrupoles, which overstates the piezoelectric coupling to sound, and can steepen the gap's fall by a few hundredths of a meV/K.", "The vibrations are calculated without rVV10, in the cell that was relaxed with it.", "In our tests on layered HfS₂ and MoSe₂, the gap's fall from 0 to 300 K at a fixed lattice was a fifth and a half of the measured one (PMC9502516 and PMC8978178), and the expansion made both misses larger.", "The real gap of some compounds of divalent Sn widens with warming. If this is such a crystal, even the slope's sign may be wrong. After our tests, and with our DFT code, this method gave PbTe +0.03 meV/K in all and −0.08 at a fixed lattice, against a measured +0.3 to +0.5 (quoted in arXiv:1809.02643).", "Fröhlich's binding, αħω, is what the field of the polar phonons alone would give a carrier at its band edge, and is only for comparison. Its mass is the square of the mean of √m over directions and over the edge's bands, a polar phonon's energy from the edge.", "A band edge's k is in the reciprocal vectors of the cell that is given.", "The remaining notes are on the crystal's structure and ground state.", "A real form can lie above another if it is made at high pressure or temperature. DFT can also misrank two forms, as r²SCAN puts rutile above anatase, and hcp Co above bcc.", "The gap in r²SCAN+rVV10 is typically 20 to 30% too narrow, by our tests."], "caution": "Some of these results are doubtful; see the notes after them.", "structure": {"cell": {"a": 3.303, "b": 5.757, "c": 4.001}, "sites": [["Sn", "2a", 0, 0.2295, 0], ["O", "2a", 0, 0.8936, 0.2156]], "relaxed_in": "r²SCAN+rVV10", "starting_structure": "a calculated one from the Materials Project"}, "values": {"slope_at_300_K_meV_per_K": null, "zero_point_shift_meV": null, "shift_at_300_K_meV": null, "change_from_0_to_300_K_meV": null, "band_gap_at_300_K_in_r²SCAN+rVV10_eV": null, "by_vibrations_at_a_fixed_lattice": {"slope_at_300_K_meV_per_K": -0.59, "zero_point_shift_meV": -148, "shift_at_300_K_meV": -281}, "valence_edge_at_a_fixed_lattice": {"at": "Γ", "slope_at_300_K_meV_per_K": 0.26, "zero_point_shift_meV": 76, "shift_at_300_K_meV": 136}, "conduction_edge_at_a_fixed_lattice": {"at": "a point near k = (0.39, 0.5, 0.01)", "slope_at_300_K_meV_per_K": -0.33, "zero_point_shift_meV": -72, "shift_at_300_K_meV": -145}, "frohlich_coupling": {"hole": 1.2, "electron": 0.72}, "frohlich_binding_meV": {"hole": 66, "electron": 41}, "frohlich_mass_m_e": {"hole": 1.1, "electron": 0.39}, "mean_electronic_permittivity": 6.3, "mean_static_permittivity": 11.6, "mean_polar_phonon_meV": 57, "mean_phonon_meV": 32, "rms_displacement_along_one_axis_pm": {"O": {"0 K": 6.2, "300 K": 12.7}, "Sn": {"0 K": 4.1, "300 K": 11.9}}}, "measured": ["Measured on SnO (tP4, P4/nmm): static permittivity 9.72."], "ground_state": {"method": "r²SCAN+rVV10", "program": "our DFT code", "energy_above_hull_meV_per_atom": 130, "band_gap_eV": 1.66, "band_gap_with_spin_orbit_eV": 1.58, "magnetic_order": "none"}, "notes_on_the_results": {"notes": ["The crystal distorts, or has imaginary modes at rest or under a slight strain, in the learned potential PET-OMAD, which relaxes the structure in place of DFT.", "The thermal expansion is left out, since in the learned potential PET-MAD, which relaxes the structure in place of DFT, some modes change so steeply with strain that the approximation fails by 300 K, as it does near a soft mode or in a very anharmonic crystal.", "Taken at face value it gives a mean linear coefficient of 16.8 × 10⁻⁶/K.", "Without the expansion there are no totals, and the values at a fixed lattice aren't those of a real crystal.", "Halving that mesh moves the shifts at 0 and 300 K by 9 and 29 meV, and the slope by 0.13 meV/K, so they are rough.", "In a first supercell, of 72 atoms, a phonon branch came out imaginary or nearly so between the calculated wave vectors, so the run was repeated in one of 120 atoms, whose result this is.", "In the first supercell the gap's shifts at a fixed lattice, at 0 and 300 K, were −150 and −336 meV, with a slope of −0.770 meV/K, and may be far off.", "In VASP's runs for the vibrations, the gap between the wave vectors of the ground state's edges is 1.67 eV before any shift.", "The modes that slide and bend the layers are therefore rough, and so is the slope, which they feed.", "The remaining notes are on the crystal's structure and ground state.", "Another structure of this formula, a measured one (COD 1100021) in space group P4/nmm, lies 91 meV per atom below the crystal."]}, "run_times": {"this_property": ["Our DFT code, r²SCAN single point (4 atoms, 180 k-points): 5 s on 4 vCPUs (AMD EPYC).", "Our DFT code, r²SCAN DFPT permittivity and Born charges with their ground state (4 atoms, 180 k-points, further k-points of its own for the field's response): 14 s on 4 vCPUs (AMD EPYC).", "The learned potential PET-OMAD, relaxation and elastic constants (4 atoms): 15 s on 4 vCPUs (AMD EPYC).", "The learned potential PET-MAD, relaxation, and quasi-harmonic phonons in supercells (4-atom unit cell): 1.9 min on 4 vCPUs (AMD EPYC).", "Our DFT code, r²SCAN+rVV10 single point with band energies (4 atoms, 120 k-points, bands at 1 k-point): 4 s on 4 vCPUs (AMD EPYC)."]}}